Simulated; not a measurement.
{"formula": "Sr2CaBN3", "space_group": "P4/mmm", "property": "pair of antisites", "of": {"defect": "Ca and Sr on each other's sites", "charge": 0}, "method": {"name": "r²SCAN supercell, relaxed in a fixed cell", "program": "dft", "known_error": "It wasn't checked against measurement; in our tests larger cells changed it by up to 0.52 eV, and may change it by more where the two atoms aren't neighbours or leave their sites."}, "notes": ["Two nearby atoms of unlike elements, from among B, Ca and Sr, were exchanged in a supercell of 70 atoms that repeats every 11.8 Å, and all atoms were relaxed in the fixed cell.", "Only the neutral defect was calculated, though in a crystal with a gap a charged one may cost less.", "The remaining notes are on the crystal's structure and ground state.", "The gap in r²SCAN is typically 20 to 30% too narrow, by our tests."], "values": {"energy_to_exchange_two_nearby_atoms_eV": -0.15}, "structure": {"cell": {"a": 3.716, "c": 8.379}, "sites": [["Sr", "2g", 0, 0, 0.2849], ["Ca", "1c", 0.5, 0.5, 0], ["B", "1d", 0.5, 0.5, 0.5], ["N", "1a", 0, 0, 0], ["N", "2h", 0.5, 0.5, 0.3392]], "relaxed_in": "r²SCAN", "starting_structure": "a calculated one, made by putting other elements into a structure from the Materials Project or the Crystallography Open Database and relaxing it with the learned potential PET-OMat"}, "ground_state": {"method": "r²SCAN", "program": "dft", "energy_above_hull_meV_per_atom": 18, "magnetic_order": "none"}, "notes_on_the_results": {"notes": ["The cheapest pair that stays exchanged is Ca–Sr (3.55 Å), whose exchange takes −0.15 eV. Since that is below zero, the crystal is lower with some atoms exchanged than in this order.", "The mean distance to the atoms that were nearest to each site goes from 2.70 to 2.75 Å with Sr on Ca's site (6 N, which end at 2.70 to 2.86 Å) and from 2.61 to 2.52 Å with Ca on Sr's site (5 N, which end at 2.26 to 2.62 Å).", "The crystal's gap in r²SCAN is 1.24 eV, and the swap leaves no level deep in it, and no free electrons or holes.", "A learned potential (PET-OMat) gave DFT its first guesses, and found no other low minimum by pushing the atoms around this pair, leaving aside any in which it goes back. Also relaxed: B–Sr (6.15 Å) from a pushed guess, 7.81 eV higher. B–Sr (3.19 Å) doesn't count, since on relaxing one of the two atoms goes back to its own site. A further pair was relaxed only with that potential, which puts B–Ca (4.19 Å) higher, though it can misrank them."]}, "run_times": {"this_property": ["The learned potential PET-OMat, relaxations of a supercell with an antisite pair, 2 runs (70 atoms): 76 s (1 defect position) and 91 s (3 defect positions) on 16 vCPUs.", "r²SCAN relaxation in a fixed cell, 7 runs (70 atoms, 2×2×2 k-mesh): from 35 s (4 steps) to 1.7 min (18 steps) on 16 vCPUs (AMD EPYC), summing to 7.0 min.", "r²SCAN single point, 8 runs (70 atoms): from 29 s to 49 s (both of those: 2×2×2 k-mesh, spin-polarised) on 16 vCPUs (AMD EPYC), summing to 5.2 min.", "r²SCAN single point, 2 runs (7 atoms): 5 s (80 k-points) and 6 s (160 k-points) on 4 vCPUs (AMD EPYC).", "Together these used 4.0 vCPU-hours.", "Its runs, timed or not, include those on the perfect crystal."]}}